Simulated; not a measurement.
{"material": "Si₀.₈₇₅Sn₀.₁₂₅/Si₀.₁₂₅Ge₀.₈₇₅ on Si₀.₀₆₂₅Ge₀.₉₃₇₅(001)", "family": "junctions of silicon, germanium and tin", "design": {"substrate": "Si0.0625Ge0.9375", "face": "001", "first": "Si0.875Sn0.125", "second": "Si0.125Ge0.875"}, "junction": "Si₀.₈₇₅Sn₀.₁₂₅/Si₀.₁₂₅Ge₀.₈₇₅ on Si₀.₀₆₂₅Ge₀.₉₃₇₅(001)", "substrate": "Si0.0625Ge0.9375", "face": "001", "method": "VASP. Each layer is strained to the substrate's lattice and relaxed in r²SCAN+rVV10. Its band edges are HSE06's, plus the shift that spin–orbit coupling gives the valence edge in r²SCAN. A superlattice of the two, relaxed in r²SCAN, lines them up. An alloy's conduction edge is the centre of its lowest unfolded valley. Its valence edge comes from the centre of its cell's three top levels, split again by the standard three-band formula, with its parents' calculated splitting under this strain and the cell's own strength of spin–orbit coupling.", "check_against_measurements": {"summary": "Against 19 measured junctions on (001), the barrier for holes missed by 0.10 eV on average, which passed narrowly. Most were measured by only one laboratory each, 17 have pure silicon as one side, and only three differ in tin, by up to 10%. The four barriers for electrons all join silicon to alloys with at most 35% germanium, so those in germanium-rich or tin alloys are unchecked, as are junctions of germanium with its tin alloys, the (110) face and the gaps.", "properties": {"barrier for holes": {"bar": "met", "least_change_taken_as_resolved": "0.2 eV"}, "barrier for electrons": {"bar": "missed, with only four measured junctions against the six needed, though those were 0.05 eV off on average", "least_change_taken_as_resolved": "0.2 eV"}}}, "limits": "The atoms are at rest and the interfaces abrupt. Each layer is taken as coherent and uniform, whether or not it could be grown so. This method's gaps are mostly too small, by up to about 0.3 eV in cubic III–V compounds, 0.5 in cubic II–VI ones and 0.9 in ZnO, so it can close a narrow gap that is really open. Against the centre of the top levels in cells of 256 atoms, in r²SCAN without spin–orbit coupling, an alloy's valence edge was mostly within 0.04 eV, but up to 0.12 too low in alloys of very unlike anions, whose highest, partly localised level lay up to 0.18 above it. The small cell also mixes the valleys, so the conduction edge can lie 0.3 eV above the cell's lowest level, and is then uncertain by about 0.1.", "definition": "A barrier is the step in energy that a carrier meets in passing from the first layer into the second, as the mean of the superlattice's two interfaces. For electrons it is the second layer's conduction edge less the first's, and for holes the first layer's valence edge less the second's.", "barriers_eV": {"HSE06": {"electrons": 0.493, "holes": -0.282}, "HSE06 with spin–orbit coupling": {"electrons": 0.493, "holes": -0.327}}, "alignment_as_calculated": "of type II, with electrons in the first layer and holes in the second, whose edges lie 0.34 eV apart", "first_layer": {"material": "Si0.875Sn0.125", "cell": "one special quasirandom structure of 32 atoms", "unstrained_a_by_Vegards_law_A": 5.569, "mean_strain_in_plane_percent": 1.22, "strain_along_growth_axis_percent": -1.07, "mean_tensile_stress_in_plane_GPa": 2.0, "mean_bond_lengths_A": {"Si–Si": 2.385, "Si–Sn": 2.547, "Sn–Sn": 2.702}, "band_gap_eV": {"HSE06": 0.699, "HSE06 with spin–orbit coupling": 0.667}, "HSE06_valleys_above_conduction_edge_eV": {"Δ": [0.26, 0.26, 0.0], "X": [0.31, 0.34, 0.09], "L": [0.85, 0.83, 0.86, 0.84], "Γ": [1.88]}, "splitting_of_top_two_valence_bands_from_its_parents_under_this_strain_eV": 0.123, "small_cells_own_highest_level_above_the_valence_edge_eV": -0.021, "structure_before_relaxing": {"cell_A": [[7.972, 0.0, 0.0], [0.0, 7.972, 0.0], [0.0, 0.0, 11.012]], "symbols": ["Si", "Si", "Si", "Si", "Si", "Si", "Si", "Si", "Si", "Si", "Si", "Si", "Si", "Si", "Si", "Si", "Si", "Si", "Si", "Sn", "Si", "Sn", "Si", "Sn", "Si", "Si", "Si", "Si", "Si", "Si", "Sn", "Si"], "positions_A": [[0.0, 0.0, 0.688], [1.993, 0.0, 2.065], [1.993, 1.993, 3.441], [0.0, 1.993, 4.818], [0.0, 0.0, 6.194], [1.993, 0.0, 7.571], [1.993, 1.993, 8.947], [0.0, 1.993, 10.323], [0.0, 3.986, 0.688], [1.993, 3.986, 2.065], [1.993, 5.979, 3.441], [0.0, 5.979, 4.818], [0.0, 3.986, 6.194], [1.993, 3.986, 7.571], [1.993, 5.979, 8.947], [0.0, 5.979, 10.323], [3.986, 0.0, 0.688], [5.979, 0.0, 2.065], [5.979, 1.993, 3.441], [3.986, 1.993, 4.818], [3.986, 0.0, 6.194], [5.979, 0.0, 7.571], [5.979, 1.993, 8.947], [3.986, 1.993, 10.323], [3.986, 3.986, 0.688], [5.979, 3.986, 2.065], [5.979, 5.979, 3.441], [3.986, 5.979, 4.818], [3.986, 3.986, 6.194], [5.979, 3.986, 7.571], [5.979, 5.979, 8.947], [3.986, 5.979, 10.323]]}, "structure_after_relaxing": {"cell_A": [[7.972, 0.0, 0.0], [0.0, 7.972, 0.0], [0.0, 0.0, 11.019]], "symbols": ["Si", "Si", "Si", "Si", "Si", "Si", "Si", "Si", "Si", "Si", "Si", "Si", "Si", "Si", "Si", "Si", "Si", "Si", "Si", "Sn", "Si", "Sn", "Si", "Sn", "Si", "Si", "Si", "Si", "Si", "Si", "Sn", "Si"], "positions_A": [[0.022, 0.0, 0.689], [1.957, -0.016, 2.093], [1.878, 2.007, 3.323], [0.04, 2.007, 4.759], [0.131, -0.009, 6.043], [1.942, -0.039, 7.57], [1.882, 1.992, 8.851], [0.029, 2.021, 10.342], [0.043, 3.998, 0.713], [1.958, 3.998, 2.093], [1.971, 5.954, 3.444], [0.022, 5.961, 4.787], [0.025, 3.993, 6.14], [1.958, 4.018, 7.577], [1.962, 5.974, 8.988], [0.131, 5.971, 10.455], [3.966, -0.088, 0.814], [6.017, -0.037, 2.067], [6.096, 1.989, 3.349], [3.953, 2.003, 4.77], [3.84, -0.115, 6.176], [6.011, 0.068, 7.477], [6.105, 2.12, 8.941], [3.972, 2.013, 10.346], [3.951, 4.079, 0.839], [6.018, 4.021, 2.071], [6.002, 5.978, 3.471], [3.963, 5.95, 4.802], [3.971, 4.076, 6.27], [6.022, 3.932, 7.478], [5.984, 5.877, 9.095], [3.839, 5.967, 10.469]]}}, "second_layer": {"material": "Si0.125Ge0.875", "cell": "one special quasirandom structure of 32 atoms", "unstrained_a_by_Vegards_law_A": 5.623, "mean_strain_in_plane_percent": 0.25, "strain_along_growth_axis_percent": -0.22, "mean_tensile_stress_in_plane_GPa": 0.5, "mean_bond_lengths_A": {"Ge–Ge": 2.447, "Si–Ge": 2.408, "Si–Si": 2.372}, "band_gap_eV": {"HSE06": 0.91, "HSE06 with spin–orbit coupling": 0.834}, "HSE06_valleys_above_conduction_edge_eV": {"L": [0.02, 0.0, 0.01, 0.01], "Δ": [0.13, 0.12, 0.07], "X": [0.28, 0.23, 0.2], "Γ": [0.3]}, "splitting_of_top_two_valence_bands_from_its_parents_under_this_strain_eV": 0.023, "small_cells_own_highest_level_above_the_valence_edge_eV": 0.0, "structure_before_relaxing": {"cell_A": [[7.972, 0.0, 0.0], [0.0, 7.972, 0.0], [0.0, 0.0, 11.22]], "symbols": ["Si", "Si", "Ge", "Ge", "Ge", "Ge", "Ge", "Ge", "Ge", "Ge", "Ge", "Ge", "Ge", "Ge", "Ge", "Ge", "Ge", "Ge", "Ge", "Si", "Ge", "Ge", "Ge", "Si", "Ge", "Ge", "Ge", "Ge", "Ge", "Ge", "Ge", "Ge"], "positions_A": [[0.0, 0.0, 0.701], [1.993, 0.0, 2.104], [1.993, 1.993, 3.506], [0.0, 1.993, 4.909], [0.0, 0.0, 6.311], [1.993, 0.0, 7.714], [1.993, 1.993, 9.116], [0.0, 1.993, 10.519], [0.0, 3.986, 0.701], [1.993, 3.986, 2.104], [1.993, 5.979, 3.506], [0.0, 5.979, 4.909], [0.0, 3.986, 6.311], [1.993, 3.986, 7.714], [1.993, 5.979, 9.116], [0.0, 5.979, 10.519], [3.986, 0.0, 0.701], [5.979, 0.0, 2.104], [5.979, 1.993, 3.506], [3.986, 1.993, 4.909], [3.986, 0.0, 6.311], [5.979, 0.0, 7.714], [5.979, 1.993, 9.116], [3.986, 1.993, 10.519], [3.986, 3.986, 0.701], [5.979, 3.986, 2.104], [5.979, 5.979, 3.506], [3.986, 5.979, 4.909], [3.986, 3.986, 6.311], [5.979, 3.986, 7.714], [5.979, 5.979, 9.116], [3.986, 5.979, 10.519]]}, "structure_after_relaxing": {"cell_A": [[7.972, 0.0, 0.0], [0.0, 7.972, 0.0], [0.0, 0.0, 11.221]], "symbols": ["Si", "Si", "Ge", "Ge", "Ge", "Ge", "Ge", "Ge", "Ge", "Ge", "Ge", "Ge", "Ge", "Ge", "Ge", "Ge", "Ge", "Ge", "Ge", "Si", "Ge", "Ge", "Ge", "Si", "Ge", "Ge", "Ge", "Ge", "Ge", "Ge", "Ge", "Ge"], "positions_A": [[0.027, 0.006, 0.73], [1.975, 0.009, 2.082], [2.016, 1.961, 3.5], [0.004, 1.989, 4.903], [-0.0, 0.005, 6.32], [2.002, 0.009, 7.714], [2.018, 1.988, 9.147], [0.005, 1.962, 10.549], [0.0, 3.981, 0.708], [2.001, 3.977, 2.104], [1.992, 6.01, 3.47], [0.004, 5.983, 4.904], [0.004, 3.981, 6.313], [1.998, 3.976, 7.721], [1.994, 5.983, 9.116], [0.005, 6.011, 10.549], [3.959, 0.028, 0.702], [5.999, 0.01, 2.081], [5.955, 1.987, 3.525], [3.981, 1.984, 4.896], [3.986, 0.028, 6.288], [5.969, 0.009, 7.715], [5.955, 1.984, 9.154], [3.982, 1.988, 10.526], [3.985, 3.958, 0.677], [5.97, 3.977, 2.105], [5.978, 5.984, 3.494], [3.981, 5.988, 4.896], [3.981, 3.958, 6.281], [5.973, 3.977, 7.721], [5.979, 5.988, 9.123], [3.982, 5.984, 10.526]]}}, "superlattice_before_relaxing": {"cell_A": [[7.972, 0.0, 0.0], [0.0, 7.972, 0.0], [0.0, 0.0, 33.36]], "symbols": ["Si", "Si", "Si", "Si", "Si", "Si", "Si", "Si", "Si", "Si", "Si", "Si", "Si", "Si", "Si", "Si", "Si", "Si", "Si", "Sn", "Si", "Sn", "Si", "Sn", "Si", "Si", "Si", "Si", "Si", "Si", "Sn", "Si", "Si", "Si", "Si", "Si", "Si", "Si", "Si", "Si", "Si", "Si", "Si", "Sn", "Si", "Si", "Si", "Si", "Si", "Si", "Ge", "Ge", "Ge", "Ge", "Ge", "Ge", "Ge", "Ge", "Ge", "Ge", "Ge", "Ge", "Ge", "Ge", "Ge", "Ge", "Ge", "Si", "Ge", "Ge", "Ge", "Si", "Ge", "Ge", "Ge", "Ge", "Ge", "Ge", "Ge", "Ge", "Si", "Si", "Ge", "Ge", "Ge", "Ge", "Ge", "Ge", "Ge", "Ge", "Ge", "Si", "Ge", "Ge", "Ge", "Ge"], "positions_A": [[0.022, 0.0, 0.689], [1.957, 7.955, 2.093], [1.878, 2.007, 3.323], [0.04, 2.007, 4.759], [0.131, 7.963, 6.043], [1.942, 7.933, 7.57], [1.882, 1.992, 8.851], [0.029, 2.021, 10.342], [0.043, 3.998, 0.713], [1.958, 3.998, 2.093], [1.971, 5.954, 3.444], [0.022, 5.961, 4.787], [0.025, 3.993, 6.14], [1.958, 4.018, 7.577], [1.962, 5.974, 8.988], [0.131, 5.971, 10.455], [3.966, 7.884, 0.814], [6.017, 7.934, 2.067], [6.096, 1.989, 3.349], [3.953, 2.003, 4.77], [3.84, 7.857, 6.176], [6.011, 0.068, 7.477], [6.105, 2.12, 8.941], [3.972, 2.013, 10.346], [3.951, 4.079, 0.839], [6.018, 4.021, 2.071], [6.002, 5.978, 3.471], [3.963, 5.95, 4.802], [3.971, 4.076, 6.27], [6.022, 3.932, 7.478], [5.984, 5.877, 9.095], [3.839, 5.967, 10.469], [0.022, 0.0, 11.708], [1.957, 7.955, 13.112], [1.878, 2.007, 14.342], [0.04, 2.007, 15.778], [0.043, 3.998, 11.732], [1.958, 3.998, 13.112], [1.971, 5.954, 14.463], [0.022, 5.961, 15.806], [3.966, 7.884, 11.833], [6.017, 7.934, 13.086], [6.096, 1.989, 14.368], [3.953, 2.003, 15.789], [3.951, 4.079, 11.858], [6.018, 4.021, 13.09], [6.002, 5.978, 14.49], [3.963, 5.95, 15.821], [0.027, 0.006, 17.258], [1.975, 0.009, 18.611], [2.016, 1.961, 20.029], [0.004, 1.989, 21.432], [7.972, 0.005, 22.848], [2.002, 0.009, 24.243], [2.018, 1.988, 25.675], [0.005, 1.962, 27.077], [0.0, 3.981, 17.237], [2.001, 3.977, 18.633], [1.992, 6.01, 19.999], [0.004, 5.983, 21.432], [0.004, 3.981, 22.842], [1.998, 3.976, 24.249], [1.994, 5.983, 25.644], [0.005, 6.011, 27.078], [3.959, 0.028, 17.23], [5.999, 0.01, 18.609], [5.955, 1.987, 20.053], [3.981, 1.984, 21.425], [3.986, 0.028, 22.816], [5.969, 0.009, 24.243], [5.955, 1.984, 25.682], [3.982, 1.988, 27.055], [3.985, 3.958, 17.206], [5.97, 3.977, 18.633], [5.978, 5.984, 20.022], [3.981, 5.988, 21.424], [3.981, 3.958, 22.81], [5.973, 3.977, 24.25], [5.979, 5.988, 25.652], [3.982, 5.984, 27.054], [0.027, 0.006, 28.479], [1.975, 0.009, 29.832], [2.016, 1.961, 31.25], [0.004, 1.989, 32.653], [0.0, 3.981, 28.458], [2.001, 3.977, 29.854], [1.992, 6.01, 31.22], [0.004, 5.983, 32.653], [3.959, 0.028, 28.451], [5.999, 0.01, 29.831], [5.955, 1.987, 31.274], [3.981, 1.984, 32.646], [3.985, 3.958, 28.427], [5.97, 3.977, 29.854], [5.978, 5.984, 31.243], [3.981, 5.988, 32.645]]}, "superlattice_after_relaxing": {"cell_A": [[7.972, 0.0, 0.0], [0.0, 7.972, 0.0], [0.0, 0.0, 33.36]], "symbols": ["Si", "Si", "Si", "Si", "Si", "Si", "Si", "Si", "Si", "Si", "Si", "Si", "Si", "Si", "Si", "Si", "Si", "Si", "Si", "Sn", "Si", "Sn", "Si", "Sn", "Si", "Si", "Si", "Si", "Si", "Si", "Sn", "Si", "Si", "Si", "Si", "Si", "Si", "Si", "Si", "Si", "Si", "Si", "Si", "Sn", "Si", "Si", "Si", "Si", "Si", "Si", "Ge", "Ge", "Ge", "Ge", "Ge", "Ge", "Ge", "Ge", "Ge", "Ge", "Ge", "Ge", "Ge", "Ge", "Ge", "Ge", "Ge", "Si", "Ge", "Ge", "Ge", "Si", "Ge", "Ge", "Ge", "Ge", "Ge", "Ge", "Ge", "Ge", "Si", "Si", "Ge", "Ge", "Ge", "Ge", "Ge", "Ge", "Ge", "Ge", "Ge", "Si", "Ge", "Ge", "Ge", "Ge"], "positions_A": [[-0.004, -0.046, 0.728], [1.981, 7.939, 2.044], [1.875, 2.015, 3.249], [0.06, 2.009, 4.73], [0.142, 7.951, 5.999], [1.942, 7.928, 7.545], [1.88, 1.994, 8.823], [0.034, 2.027, 10.318], [-0.008, 4.019, 0.695], [1.982, 4.005, 1.983], [2.01, 5.938, 3.386], [0.03, 5.95, 4.716], [0.034, 3.997, 6.103], [1.958, 4.02, 7.553], [1.964, 5.971, 8.966], [0.139, 5.968, 10.437], [3.996, 7.993, 0.748], [5.998, 7.95, 2.075], [6.102, 1.989, 3.356], [3.935, 2.006, 4.735], [3.835, 7.86, 6.148], [6.016, 0.067, 7.445], [6.107, 2.123, 8.917], [3.968, 2.023, 10.328], [3.999, 3.956, 0.705], [5.996, 3.993, 2.053], [5.968, 5.968, 3.438], [3.961, 5.941, 4.791], [3.968, 4.068, 6.251], [6.027, 3.932, 7.449], [5.982, 5.873, 9.078], [3.832, 5.96, 10.459], [0.026, 0.007, 11.675], [1.949, 7.971, 13.093], [1.872, 1.98, 14.394], [-0.017, 1.957, 15.788], [0.054, 3.998, 11.726], [1.944, 3.997, 13.16], [1.953, 6.001, 14.475], [-0.003, 6.019, 15.835], [3.958, 7.887, 11.808], [6.02, 7.938, 13.038], [6.098, 1.983, 14.319], [4.001, 1.985, 15.783], [3.934, 4.08, 11.87], [6.026, 4.029, 13.069], [6.017, 5.999, 14.456], [3.986, 5.998, 15.763], [0.013, 0.01, 17.189], [1.949, -0.014, 18.591], [2.02, 1.965, 19.989], [0.004, 1.992, 21.411], [7.973, 0.025, 22.87], [2.007, 0.016, 24.265], [2.022, 1.99, 25.708], [0.008, 1.962, 27.116], [-0.009, 3.979, 17.151], [1.974, 4.005, 18.605], [1.949, 6.012, 20.014], [0.007, 5.984, 21.493], [0.005, 3.964, 22.865], [2.003, 3.971, 24.27], [1.996, 5.982, 25.67], [0.008, 6.008, 27.116], [3.964, -0.121, 17.272], [6.018, -0.018, 18.61], [5.948, 1.993, 20.02], [3.978, 1.988, 21.409], [3.983, 0.03, 22.816], [5.964, 0.016, 24.263], [5.952, 1.985, 25.716], [3.981, 1.987, 27.093], [3.993, 4.116, 17.233], [5.996, 4.012, 18.622], [6.017, 5.985, 20.055], [3.975, 5.989, 21.409], [3.979, 3.959, 22.811], [5.969, 3.971, 24.27], [5.979, 5.987, 25.678], [3.982, 5.982, 27.093], [0.031, 0.005, 28.525], [1.98, 0.01, 29.889], [2.015, 1.953, 31.331], [-0.001, 1.977, 32.754], [0.003, 3.978, 28.512], [2.007, 3.969, 29.918], [2.009, 6.01, 31.278], [-0.006, 5.984, 32.672], [3.956, 0.032, 28.493], [5.996, 0.013, 29.873], [5.959, 1.975, 31.342], [3.99, 1.972, 32.737], [3.984, 3.951, 28.474], [5.966, 3.967, 29.91], [5.964, 5.988, 31.279], [3.994, 5.991, 32.732]]}, "run_times": ["r²SCAN+rVV10 relaxation of a strained layer in VASP, 2 runs (32 atoms): 866 to 1,319 s each on 16 vCPUs (AMD EPYC, Intel Xeon).", "r²SCAN and HSE06 levels of a strained layer in VASP, 2 runs (32 atoms): 444 to 2,419 s each on 16 vCPUs (AMD EPYC).", "r²SCAN levels of a strained layer, without and with spin–orbit coupling, in VASP, 2 runs (32 atoms): 379 to 636 s each on 16 vCPUs (AMD EPYC).", "r²SCAN relaxation of the superlattice in VASP (96 atoms): 990 s on 60 vCPUs (AMD EPYC)."]}